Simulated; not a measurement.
{"formula": "WO3", "space_group": "P2_12_12_1", "property": "electronic permittivity and Born charges", "method": {"name": "HSE06 perturbation theory, with the ions held, on the structure from r²SCAN", "program": "dft", "known_error": "In our tests of HSE06 on 19 crystals without moments, the electronic permittivity was typically 2% from the measured one, and at worst 35% too low."}, "notes": ["Those differ slightly, which adds to the error of any difference between the runs, and can by itself fail a check.", "The indices and the reflectance, at normal incidence, hold well below the gap and above the vibrations, and the polarisability is by Clausius and Mossotti's relation. A single permittivity is a mean over directions, and the single index and the reflectance follow from the mean electronic permittivity. The principal indices are listed lowest first, and the birefringence is their spread.", "Tensors have x along a and y in the plane of a and b, and a Born tensor is that of the atom at its site's listed position, with a row for each direction of the field. An element's sites are numbered in the structure's order.", "The structure's stability wasn't tested in HSE06.", "The values leave out spin–orbit coupling.", "The remaining notes are on the crystal's structure and ground state.", "The gap in r²SCAN is typically 20 to 30% too narrow, by our tests."], "caution": "Some of these results are doubtful; see the notes after them.", "structure": {"cell": {"a": 5.196, "b": 5.287, "c": 7.736}, "sites": [["W", "4a", 0.2348, 0.0028, 0.0361], ["O", "4a", 0.0364, 0.2873, 0.0329], ["O", "4a", 0.0306, 0.2789, 0.467], ["O", "4a", 0.1845, 0.0078, 0.7559]], "relaxed_in": "r²SCAN", "starting_structure": "a calculated one from the Alexandria database"}, "values": {"electronic_permittivity": 4.92, "refractive_index": 2.22, "principal_refractive_indices": [2.077, 2.241, 2.329], "birefringence": 0.252, "reflectance_below_the_gap": 0.143, "electronic_polarisability_Å3_per_formula_unit": 7.19, "electronic_permittivity_tensor": [[5.02, 0, 0], [0, 5.42, 0], [0, 0, 4.31]], "born_charges_e": [{"site": "W", "mean": 8.52, "tensor": [[8.73, -0.78, -0.84], [0.92, 9.77, 0], [0.88, -0.12, 7.06]]}, {"site": "O1", "mean": -3.06, "tensor": [[-3.71, 2.64, -0.58], [2.76, -4.43, 0.65], [-0.33, 0.33, -1.03]]}, {"site": "O2", "mean": -3.06, "tensor": [[-3.85, 2.7, -0.55], [2.9, -4.29, 0.7], [-0.31, 0.32, -1.03]]}, {"site": "O3", "mean": -2.41, "tensor": [[-1.17, 0.1, 0.32], [-0.07, -1.06, -0.07], [0.51, -0.08, -4.99]]}]}, "measured": ["Measured on WO3 (P21/c): electronic permittivity 5 (300 K).", "Measured on WO3 (P21/c): refractive index 2.5 (single crystal, 298 K, mean of principal indices, modified Chaulnes method).", "Measured on WO3 (P21/c): refractive index 2.3.", "Measured on WO3 (P21/c): size of the birefringence 0.42 (single crystal, 298 K, maximum birefringence, modified Chaulnes method)."], "ground_state": {"method": "r²SCAN", "program": "dft", "energy_above_hull_meV_per_atom": 0, "magnetic_order": "none"}, "notes_on_the_results": {"notes": ["The field's k-mesh was a little too coarse. So HSE06's response is corrected by two thirds of the change that r²SCAN shows from that mesh to a converged one, since HSE06's electronic permittivity changed by about that share in our tests. Uncorrected, the mean electronic permittivity is 4.85."]}, "run_times": {"this_property": ["HSE06 single point (16 atoms, 24 k-points): 22 s on 16 vCPUs (AMD EPYC).", "HSE06 DFPT permittivity and Born charges with their ground state (16 atoms, 24 k-points): 9.1 min on 16 vCPUs (AMD EPYC).", "r²SCAN DFPT permittivity and Born charges with their ground state (16 atoms, 24 k-points): 55 s on 16 vCPUs (AMD EPYC).", "r²SCAN DFPT permittivity and Born charges with their ground state (16 atoms, 72 k-points, further k-points of its own for the field's response): 24 s on 16 vCPUs (AMD EPYC).", "Together these used 2.9 vCPU-hours."]}}